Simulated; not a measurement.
{"formula": "Hf3VRh2", "space_group": "P4/mmm", "property": "magnetocrystalline anisotropy and orbital moments", "method": {"name": "r²SCAN with spin–orbit coupling, in the projected form, by second variation, summed by tetrahedra", "program": "dft", "known_error": "On 20 ferromagnetic metals in our tests, given their measured structures and orders, it had the measured easy direction for 16 and the anisotropy constant within a factor of two for 10, but another order can reverse its sign. r²SCAN has no unique form for spins that can tilt. On 60 random magnets with small cells, in the DFT code but with smearing, older PAW data and coarser k-meshes, the spin–orbit part in its multicollinear form, which we trust less, differed from the projected form's by a median of 21%, and had the other sign for 6. In the projected form, second variation came within 10% of self-consistent runs for 56 of the 58 of those that had both."}, "notes": ["With so heavy an element, second variation can be a third off a self-consistent result.", "The anisotropy is for 0 K, and includes the dipolar energy. We haven't tested the orbital moments against measurements.", "The remaining notes are on the crystal's structure and ground state.", "A non-collinear magnetic order, of which none was calculated, may be lower.", "r²SCAN can give a metal moments that are too large, or that the real one lacks, and can choose the wrong order."], "caution": "The crystal's structure or ground state is in some doubt; see the notes after the results.", "structure": {"cell": {"a": 3.3, "c": 9.654}, "sites": [["Hf", "1a", 0, 0, 0], ["Hf", "2g", 0, 0, 0.3289], ["V", "1d", 0.5, 0.5, 0.5], ["Rh", "2h", 0.5, 0.5, 0.1606]], "relaxed_in": "r²SCAN", "starting_structure": "a calculated one from the Alexandria database"}, "values": {"anisotropy_constant_MJ_per_m3": 1.31, "anisotropy_energy_meV_per_magnetic_atom": 0.86, "easy_axis": "c", "hard_axis": "a", "direction_is_clear_of_the_k_point_error": true, "orbital_moments_μB": {"spins along c": {"V": -0.111, "Rh": 0.002}, "spins along b": {"V": -0.107, "Rh": 0.004}}}, "ground_state": {"method": "r²SCAN", "program": "dft", "energy_above_hull_meV_per_atom": 14, "magnetic_order": "antiferromagnetic"}, "notes_on_the_results": {"notes": ["In the calculated order, spins are opposed in 3/4 of the V–V pairs at 3.30 Å and in half at 4.67 Å. The real crystal's pattern can be another.", "Spin–orbit coupling is added to the collinear state by second variation. In r²SCAN the spin moments within atomic spheres are V ±1.91 μB.", "The easiest direction is c. Spins along b cost 0.86 meV per magnetic atom more, and along a, the hardest, 1.22. The barrier between the first two is K = 1.31 MJ/m³, to within about 0.06 from the k-points and how they are summed. The order has less symmetry than the crystal, and this is for the domain whose spins are reversed by the shortest step along b and kept by that along a.", "In meV per magnetic atom, the energy along b less that along c is made of +0.83 from spin–orbit coupling in second variation with smearing, +0.02 from removing the smearing and +0.00 from the dipolar fields between the atoms (without a sample's shape). Half the change in each element's spin–orbit energy is Hf +0.77, V −0.03, Rh +0.01. That splits what two elements cause together equally between them, and would add up to the first part if second order were exact.", "Orbital moments are means over a site's atoms, projected on orthogonalised (Löwdin) atomic orbitals, in second variation, and positive where parallel to the atom's spin.", "The dipolar part is summed over the spin density of the run without spin–orbit coupling. It leaves out each atom's field on itself, taking an atom to be all the points that lie nearest to it.", "In its projected form, r²SCAN sees the spin density only along the direction that is being tested, so a tilt of the spins away from that direction has no exchange field.", "The finest k-mesh has 768 points. The directions' energies are summed on it by tetrahedra, which have no smearing but converge more slowly with the k-mesh. The density, the spin and orbital moments and the elements' shares have a Gaussian smearing of 0.1 eV. The PAW data and the cutoff, of 495 eV, are the defaults of the DFT code.", "The remaining notes are on the crystal's structure and ground state.", "In its magnetic order, a distortion strains the crystal by up to 1.1% and shifts atoms by up to 0.02 Å, which is averaged out in the structure that is given."]}, "run_times": {"this_property": ["r²SCAN single point (24 atoms, 96 k-points, spin-polarised): 37 s on 16 vCPUs (Intel Xeon).", "NumPy and SciPy, dipolar sum over the spin density: 7 s on 16 vCPUs (Intel Xeon).", "r²SCAN single point with force-theorem magnetic anisotropy, continued from the converged state, 2 runs (24 atoms, 96 k-points, spin-polarised): 1.9 min and 7.0 min (768-point k-mesh for the non-self-consistent bands) on 16 vCPUs (Intel Xeon).", "Together these used 2.6 vCPU-hours."]}}